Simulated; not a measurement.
{"formula": "C3H3F3N4", "space_group": "P2_1/c", "property": "relaxed structure and formation energy", "method": {"name": "r²SCAN+rVV10", "program": "dft", "known_error": "On molecular and organic crystals with hydrogen in our tests, none with a Hubbard U, it put 14 formation energies 0.1 eV per atom below their measured enthalpies, and made volumes 5% too small, on average. Its competing phases and elements may have used any of our builds. Put on one zero, their energies agreed within 0.13 meV per atom in nine of ten, but about one magnetic run in fifty ended in another state."}, "notes": ["The hull is built from a list of measured and predicted phases of these elements, in the same method. Most of those were relaxed by a learned potential and then loosely by DFT, which in a few left the potential's cell as it was.", "The formation energy leaves out zero-point energy, which matters with so much hydrogen, and in our tests those of compounds rich in N–H bonds lay 0.06 to 0.19 eV per atom below their measured enthalpies.", "The cohesive energy is relative to free atoms, and not to free molecules.", "An organic compound can lie far above the hull and still keep, since its bonds change only over high barriers.", "The groups are judged by their atoms' distances, and leave out bonds to metals.", "A label such as C1 counts that element's sites, in the structure's order.", "The formation energy is relative to graphite, H₂ molecules, N₂ molecules and F₂ molecules.", "Our list of phases has no other structure of this formula, so none was compared.", "In a crystal of molecules, the gap in r²SCAN+rVV10 was typically 35 to 45% narrower than by G₀W₀ in our tests."], "values": {"formation_energy_eV_per_atom": -0.614, "energy_above_hull_meV_per_atom": 190, "cohesive_energy_eV_per_atom": 4.61, "band_gap_eV": 4.4, "gap_is_direct": true, "least_direct_gap_eV": 4.4, "density_g_per_cm3": 1.95, "volume_Å3_per_atom": 9.95, "magnetic_order": "none", "covalent_groups_of_non_metals_per_formula_unit": {"C3H3F3N4": 1}, "dimensions_of_bonding": 0, "is_polar": false, "nearest_neighbours_Å": {"H–N": 1.01, "C–N": 1.31, "C–F": 1.34}, "neighbours": {"C1": "3 N (1 at 1.34 and 2 at 1.35 Å)", "C2": "2 N at 1.31 and 1.35 Å (116° apart) and 1 C at 1.49 Å", "C3": "3 F (1 at 1.34 and 2 at 1.35 Å) and 1 C at 1.49 Å", "H1": "1 N at 1.04 Å, facing 1 N at 1.74 Å (N–H···N 158°)", "H2": "1 N at 1.02 Å, facing 1 N at 2.34 Å (N–H···N 152°)", "H3": "1 N at 1.01 Å, facing 1 F at 2.65 Å (N–H···F 137°)", "N1": "1 H at 1.04 Å, 1 C at 1.35 Å and 1 N at 1.36 Å (C–N–N 110°)", "N2": "2 C at 1.34 and 1.35 Å (103° apart)", "N3": "1 C at 1.31 Å and 1 N at 1.36 Å (C–N–N 102°)", "N4": "2 H at 1.01 and 1.02 Å (115° apart) and 1 C at 1.35 Å", "F1, F2 and F3": "1 C at 1.34 to 1.35 Å"}, "lowest_mixture_of_other_formulas": [{"formula": "NH4(HF)3F", "space_group": "R3c", "share_of_atoms": 0.396, "formation_energy_eV_per_atom": -1.365, "structure_is_from": "the Materials Project"}, {"formula": "N2", "space_group": "P4_2/mnm", "share_of_atoms": 0.275, "formation_energy_eV_per_atom": -0.047, "structure_is_from": "the Materials Project"}, {"formula": "C", "share_of_atoms": 0.206}, {"formula": "CF4", "space_group": "C2/c", "share_of_atoms": 0.124, "formation_energy_eV_per_atom": -2.036, "structure_is_from": "the Materials Project"}], "energy_above_that_mixture_meV_per_atom": 190}, "measured": ["The calculation began from the structure of COD 2007064 (doi:10.1107/S0108270197014443).", "Measured: volume 10.73 Å³/atom (153 K, diffraction)."], "structure": {"cell": {"a": 8.345, "b": 9.549, "c": 6.494, "beta": 89.83}, "sites": [["C", "4e", 0.0514, 0.1732, 0.2021], ["C", "4e", 0.1929, 0.6674, 0.2197], ["C", "4e", 0.3527, 0.6081, 0.1682], ["H", "4e", 0.0502, 0.0972, 0.7276], ["H", "4e", 0.2304, 0.0361, 0.1611], ["H", "4e", 0.2905, 0.2065, 0.181], ["N", "4e", 0.0047, 0.6954, 0.7767], ["N", "4e", 0.0678, 0.5826, 0.2638], ["N", "4e", 0.1625, 0.6979, 0.723], ["N", "4e", 0.2023, 0.1388, 0.1439], ["F", "4e", 0.3367, 0.5011, 0.0341], ["F", "4e", 0.4282, 0.5546, 0.334], ["F", "4e", 0.4502, 0.7043, 0.0853]], "relaxed_in": "r²SCAN+rVV10", "before_relaxation": {"source": "a measured one from the Crystallography Open Database", "space_group": "P2_1/c", "cell": {"a": 8.629, "b": 9.599, "c": 6.739, "beta": 90.29}, "sites": [["C", "4e", 0.0462, 0.1711, 0.2147], ["C", "4e", 0.191, 0.6657, 0.2228], ["C", "4e", 0.3485, 0.6073, 0.1851], ["H", "4e", 0.039, 0.12, 0.731], ["H", "4e", 0.219, 0.052, 0.189], ["H", "4e", 0.268, 0.191, 0.189], ["N", "4e", 0.0069, 0.6983, 0.7637], ["N", "4e", 0.0699, 0.5809, 0.261], ["N", "4e", 0.1621, 0.7002, 0.7214], ["N", "4e", 0.1941, 0.1375, 0.1662], ["F", "4e", 0.3389, 0.5015, 0.0569], ["F", "4e", 0.4137, 0.5546, 0.3474], ["F", "4e", 0.4449, 0.7002, 0.1133]]}}, "notes_on_the_results": {"notes": ["DFT reaches this structure both by itself and after a learned potential has taken the relaxation's first steps. No distortion of lower symmetry was looked for, except any that an order of spins or orbitals brings, so the crystal may be unstable against one.", "Its volume ends 7% smaller than in the measured structure from which it began. The calculation leaves out thermal and zero-point expansion.", "The strongest bonds, judged by their lengths, form separate C₃H₃N₄F₃ groups, and the shortest contact between those is H–N at 1.74 Å. Between atoms other than H it is F–F at 2.68 Å.", "The relaxed crystal is itself among the listed phases, and the Materials Project or the COD lists a sample in its space group.", "No moments survive from a start with parallel spins.", "The band gap is direct, at Γ."]}, "run_times": {"relaxation_and_ground_state": ["The learned potential PET-MAD, first guess at the structure, which DFT may not use (52 atoms): 32 s on 4 vCPUs (AMD EPYC).", "r²SCAN+rVV10 single point, 2 runs (52 atoms, 24 k-points, spin-polarised): 13 to 16 s each on 16 vCPUs.", "r²SCAN+rVV10 relaxation, 5 runs (52 atoms): from 10 s (24 k-points, 2 steps) to 40 s (24 k-points, 15 steps) on 16 vCPUs, summing to 1.7 min.", "r²SCAN+rVV10 single point with band energies, 2 runs (52 atoms, 24 k-points): 11 s (bands at 5 k-points) and 22 s (bands at 73 k-points) on 16 vCPUs (AMD EPYC).", "Together these used 46 vCPU-minutes."]}}